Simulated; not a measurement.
{"formula": "Ag4CuF7", "space_group": "C2/m", "property": "magnetic ground state among collinear orders", "method": {"name": "r²SCAN", "program": "dft", "known_error": "On oxides and halides that come out as metals without a U in our tests, it told rightly whether a magnet has a net moment or is an antiferromagnet in 25 of 44, and gave moments to 32 of 38 that have no magnetic order. Its competing phases and elements may have used one too. Put on one zero, their energies agreed within 0.13 meV per atom in nine of ten, but about one magnetic run in fifty ended in another state."}, "notes": ["The moments are spins alone, and a site's is that within a sphere whose radius is about 0.4 of its atom's shortest bond.", "A label such as Ag1 counts that element's sites, in the structure's order.", "Without a U, r²SCAN can turn an insulating oxide or halide with moments into a metal.", "r²SCAN can give a metal moments that are too large, or that the real one lacks, and can choose the wrong order."], "caution": "Some of these results are doubtful; see the notes after them.", "structure": {"cell": {"a": 15.741, "b": 3.869, "c": 5.378, "beta": 101.81}, "sites": [["Ag", "4i", 0.3108, 0, 0.8368], ["Ag", "4i", 0.4085, 0, 0.4137], ["Cu", "2a", 0, 0, 0], ["F", "2b", 0, 0.5, 0], ["F", "4i", 0.1078, 0, 0.8853], ["F", "4i", 0.0659, 0, 0.3392], ["F", "4i", 0.2588, 0, 0.2766]], "relaxed_in": "r²SCAN", "starting_structure": "a calculated one from the Alexandria database"}, "values": {"magnetic_order": "ferromagnetic", "kind_of_order_is_decided_in_this_method": false, "net_moment_μB_per_formula_unit": 2.0, "magnetisation_T": 0.15, "site_moments_μB": {"Ag1": 0.1, "Ag2": 0.06, "Cu": 1.03, "F1": 0.11, "F3": 0.1, "F2": 0.12, "F4": 0.05}, "spin_polarisation_at_fermi_level_percent": -80, "whole_band_gap_of_the_insulating_spin_eV": 1.42, "list_of_orders": [{"order": "spins opposed in none of the Cu–Cu pairs at 3.87 Å, none at 5.38 Å and all at 8.10 Å", "energy_meV_per_magnetic_atom": 0.0}, {"order": "parallel spins", "energy_meV_per_magnetic_atom": 0}, {"order": "spins opposed in none of the Cu–Cu pairs at 3.87 Å, all at 5.38 Å and none at 8.10 Å", "energy_meV_per_magnetic_atom": 4.5}, {"order": "spins opposed in none of the Cu–Cu pairs at 3.87 Å, all at 5.38 Å and all at 8.10 Å", "energy_meV_per_magnetic_atom": 5.1}, {"order": "spins opposed in all of the Cu–Cu pairs at 3.87 Å, none at 5.38 Å and half at 8.10 Å", "energy_meV_per_magnetic_atom": 115}]}, "ground_state": {"method": "r²SCAN", "program": "dft", "energy_above_hull_meV_per_atom": 37}, "notes_on_the_results": {"notes": ["By their coarse meshes of k-points, the list's energies can be several meV off.", "The polarisation is averaged over about 0.1 eV, and is negative since it favours the minority spin.", "In a separate calculation of its elastic constants at 0 K, a strain lowered the structure's energy, so it came out mechanically unstable. These values are for it undistorted.", "The crystal's relaxation moved far from the starting structure.", "The magnetic order is undecided, since the lowest states are too close to rank with confidence. One of them has opposed spins and no net moment, and the values are for another. The pairs that F bridges at over 140° are Cu–F–Cu at 3.87 Å (180°).", "This is the lowest state found from 20 collinear starts. The list's distances and energies, per Cu, are from rougher runs with fewer k-points, on the structure relaxed from parallel spins. With the full k-points, and relaxed only where that promised a gain, the best other state lies 0.9 meV per Cu higher. The list leaves out further states, from +10.9 up.", "It is a half-metal, with its gap in the majority spin. The polarisation's average reaches an edge of that gap, so the polarisation isn't a half-metal's 100% in the other spin, and the crystal may only be near one."]}}